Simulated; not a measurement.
{"formula": "Mg2NiAl3", "space_group": "P6_3/mmc", "property": "plasma frequency and Fermi velocity", "method": {"name": "r²SCAN", "program": "The DFT code and BoltzTraP2 26.3.1", "known_error": "In our tests on 28 metals, its plasma frequencies missed the measured ones by 13% in the median and were mostly too high, most of all in the magnets Fe and FeSn, at 1.7 and 2.6 times the measured."}, "notes": ["BoltzTraP2 interpolated the bands from 252 irreducible k-points. The sums over the Fermi surface are at 300 K, without spin–orbit coupling. The plasma frequency is Drude's, unscreened. All electrons are taken to have one mean free path λ, which isn't calculated. Correlations that make electrons heavier are left out."], "values": {"plasma_frequency_eV": 5.18, "rms_fermi_velocity_1e5_m_per_s": 7.64, "resistivity_times_mean_free_path_1e-16_ohm_m2": 14.9, "lowest_plasma_frequency_eV": 4.43, "highest_plasma_frequency_eV": 5.51, "resistivity_times_mean_free_path_along_best_axis_1e-16_ohm_m2": 13.8, "resistivity_times_mean_free_path_along_worst_axis_1e-16_ohm_m2": 17.6}, "structure": {"cell": {"a": 5.248, "c": 8.128}, "sites": [["Mg", "4f", "1/3", "2/3", 0.0596], ["Ni", "2a", 0, 0, 0], ["Al", "6h", 0.8356, 0.6712, 0.25]], "relaxed_in": "r²SCAN", "starting_structure": "a calculated one from the Alexandria database"}, "ground_state": {"method": "r²SCAN", "program": "dft", "energy_above_hull_meV_per_atom": 23, "magnetic_order": "none"}, "notes_on_the_results": {"notes": ["The plasma frequency is 5.51 eV in the ab plane and 4.43 along c, with a root mean square of 5.18. On their own k-mesh, these sums have 0.28 states per eV and atom at the Fermi level.", "The resistivity times λ is 13.8 × 10⁻¹⁶ Ω m² in the ab plane and 17.6 along c, with a harmonic mean of 14.9."]}, "run_times": {"this_property": ["r²SCAN single point with band energies (12 atoms, 320 k-points, bands at 48 k-points): 11 s on 4 vCPUs (AMD EPYC).", "r²SCAN single point with band energies, 4 runs (12 atoms, 320 k-points): from 6 s to 10 s (both of those: bands at 320 k-points) on 16 vCPUs (AMD EPYC), summing to 31 s.", "BoltzTraP2, band interpolation and Boltzmann transport, 3 runs (12 atoms, 7 bands): from 11 s (48 irreducible k-points) to 16 s (105 irreducible k-points) on 4 vCPUs (Intel Xeon), summing to 38 s.", "Together these used 12 vCPU-minutes."]}}